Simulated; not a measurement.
{"formula": "Ca2Ag2F7", "space_group": "C2/m", "property": "refractive index and optical absorption", "method": {"name": "r²SCAN by independent particles, moved to HSE06's gap, without excitons, local fields, phonons or spin–orbit coupling", "program": "dft", "known_error": "We have no test on magnets, and in our tests on 54 other crystals with direct gaps over 1.2 eV, it missed the refractive index measured below the gap by 3% on average."}, "notes": ["In a magnet one shift for all transitions is crude, and those within an ion's own shell, which colour many such crystals, are missing.", "The onsets share the error of HSE06's gap. We have no test on such magnets, and in our tests on 44 magnetic insulators of 3d metals HSE06 missed the measured gap by 0.7 eV on average.", "Coordinates of k are in the reciprocal axes of the conventional cell.", "The remaining notes are on the crystal's structure and ground state.", "r²SCAN can choose the wrong magnetic order, or give one to a crystal that really has none."], "caution": "The crystal's structure or ground state is in some doubt; see the notes after the results.", "values": {"refractive_index_at_long_wavelengths": 1.86, "electronic_permittivity": 3.75, "refractive_index_at_589_nm": 0.97, "refractive_index_at_589_nm_by_polarisation": {"at 22° from a": 0.15, "along b": 1.31, "at 33° from c": 1.47}, "birefringence_at_long_wavelengths": 1.14, "birefringence_at_589_nm": 1.319, "abbe_number": null, "onset_of_direct_absorption_at_1_per_μm_eV": 1.45, "onset_above_band_gap_eV": 0.01, "onset_of_direct_absorption_at_10_per_μm_eV": 1.48, "direct_absorption_at_589_nm_per_μm": 17, "efficiency_of_an_ideal_solar_cell_0.5_μm_thick_by_direct_absorption_percent": 20.7}, "structure": {"cell": {"a": 6.747, "b": 10.276, "c": 6.05, "beta": 100.91}, "sites": [["Ag", "4i", 0.2687, 0, 0.385], ["Ca", "4g", 0, 0.3174, 0], ["F", "2c", 0, 0, 0.5], ["F", "4i", 0.4456, 0, 0.7706], ["F", "8j", 0.2388, 0.1909, 0.1924]], "relaxed_in": "r²SCAN", "starting_structure": "a calculated one from the Alexandria database"}, "ground_state": {"method": "r²SCAN", "program": "dft", "energy_above_hull_meV_per_atom": 149, "magnetic_order": "ferromagnetic", "kind_of_order_is_decided_in_this_method": false}, "notes_on_the_results": {"notes": ["Every transition is moved up by 0.51 eV, which makes the least direct gap 1.45 eV, as in HSE06. That is also its band gap, to within 0.02 eV.", "The transition across r²SCAN's least direct gap, at a point near k = (0.64, 0, −0.22), is weak: its Kane energy 2|p|²/m is 0.41 eV, as a mean over polarisations. No transition at that point up to 3.0 eV higher has a mean Kane energy of 1 eV. But absorption is strong just above that gap, so the transition across the least direct gap doesn't describe the edge.", "Some polarisation reaches 1 per μm at 1.45 eV, and at 2.08 eV all of them do, a spread of 0.63 eV. The first polarisation lies at 25° from a and the last at 20° from c, 34° apart. In between, the strongest absorption falls back to 0.00 per μm, at 1.76 eV.", "Up to 8 eV, the mean ε₂, smoothed by 0.1 eV, has peaks of 14 at 1.5 eV, 0.46 at 2.1 eV, 0.39 at 4.8 eV and 0.58 at 5.4 eV.", "Light of 589 nm lies above the direct gap, so the index there is the real part of a complex one, which we haven't tested and which can change fast with the wavelength. The mean index doesn't rise from 656 nm to 486, where it is 1.06 and 0.97, so it has no Abbe number.", "The mean indices, the absorption, its onsets and the efficiency are from n and k averaged over the three principal polarisations, whose permittivities are the eigenvalues of the complex tensor. The electronic permittivity is the mean of those eigenvalues in the static limit, and so needn't be the mean index squared. At 589 nm the three polarisations have indices of 0.15, 1.31 and 1.45, and coefficients 4πk/λ of 38, 7.9 and 5.3 per μm. The principal polarisations aren't all linear here, so their indices differ from those of linear ones, which give the birefringence. The onsets that are given for single polarisations are for linear ones, which needn't be these. Where the polarisations differ much, a real film or powder can be far from their mean, depending on its grains' size and orientation. For the first polarisation, ε₁ is negative, and a flat face would reflect 87% of the light, so the coefficient says how fast light dies away inside the crystal, and not how much of a beam is absorbed. Strong transitions at lower photon energies push at least one polarisation's ε₁ near or below zero there. Local fields and those transitions' lifetimes would move and weaken that resonance, so the values at this wavelength are only rough.", "Sunlight (AM1.5G) offers 31.1 mA/cm² above the band gap of 1.44 eV, of which a film 500 nm thick on a mirror, with no reflection at its front, absorbs 19.8. With only the radiative loss of a perfect absorber with that gap, a film's efficiency would be 20.7%.", "At photon energies where a polarisation has a negative ε₁ and an ε₂ under 0.05, it reflects light and hardly absorbs it, so its k counts as zero in the absorption, the onsets and the efficiency. That holds for a uniform film, and for these smeared lines, which have no far tails. Lines with tails could absorb much of that light, and so could a film of very fine grains, unless all three ε₁ are negative. Counting that k would raise the efficiency from 20.7 to 29.4%. Part of the solar current comes from photon energies at which a polarisation has a negative ε₁, and a flat face would reflect over 90% of its light. Leaving those k out would lower the efficiency from 20.7 to 15.7%.", "The remaining notes are on the crystal's structure and ground state.", "The magnetic order is undecided, since the lowest states are too close to rank with confidence.", "The gap depends on the order: in r²SCAN and on the same k-points, another state, with opposed spins and no net moment, has a gap that is 0.08 eV wider.", "Where a spin is spread over several atoms, as here, the gap in r²SCAN was typically about half of HSE06's in our tests."]}, "run_times": {"this_property": ["HSE06 single point with band energies (11 atoms, 36 k-points, bands at 6 k-points, spin-polarised): 23 s on 16 vCPUs (AMD EPYC).", "r²SCAN single point with independent-particle optics (11 atoms, 192 k-points, 105 bands, k·p interpolation between the k-points, spin-polarised): 42 s on 16 vCPUs (AMD EPYC).", "r²SCAN single point with independent-particle optics (11 atoms, 192 k-points, 1 k-point for the optics, 26 empty bands, spin-polarised): 32 s on 16 vCPUs (AMD EPYC).", "Together these used 26 vCPU-minutes."]}}